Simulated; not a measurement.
{"formula": "Sr2Ir3PtSn4", "space_group": "P-4m2", "property": "magnetic moments under pressure", "method": {"name": "r²SCAN, from cells of slightly less and more volume with the shape and atoms relaxed, at 0 K", "program": "dft", "known_error": "In our tests of r²SCAN on three strongly magnetic metals, the net moment's fall with pressure was within 12% of the measured one in two of them, but three times too small in YFe₂, and in 29 crystals whose d ln m/d ln V was 1 or more, another meta-GGA found no magnetic order in half, and typically differed by a factor of two in the rest."}, "notes": ["The values leave out spin–orbit coupling."], "caution": "Some of these results are doubtful; see the notes after them.", "structure": {"cell": {"a": 4.547, "c": 10.878}, "sites": [["Sr", "2g", 0, 0.5, 0.2465], ["Ir", "1a", 0, 0, 0], ["Ir", "2g", 0, 0.5, 0.6293], ["Pt", "1b", 0.5, 0.5, 0], ["Sn", "1c", 0.5, 0.5, 0.5], ["Sn", "1d", 0, 0, 0.5], ["Sn", "2g", 0, 0.5, 0.8709]], "relaxed_in": "r²SCAN", "starting_structure": "a calculated one from the Alexandria database"}, "values": {"log_moment_slope_with_log_volume": null, "hydrostatic_bulk_modulus_GPa": 101}, "ground_state": {"method": "r²SCAN", "program": "dft", "energy_above_hull_meV_per_atom": 30, "magnetic_order": "antiferromagnetic", "kind_of_order_is_decided_in_this_method": false}, "notes_on_the_results": {"notes": ["With 2% less and more volume (steps of 0.02 in ln V), and the shape and atoms relaxed, in the same magnetic order, the pressure changes by +2.10 and −1.96 GPa, which is a bulk modulus of 101 GPa. Each 1% of volume changes a by 0.56% and c by −0.13%.", "The moments are too weak for a slope, at 0.030 μB per atom. From the squeezed cell to the stretched one, the integral of the spin density's size is 0.020, 0.030 and 0.021 μB per atom.", "In this method a strain lowers the structure's energy, so it is mechanically unstable, and these results are for it with its symmetry kept.", "The remaining notes are on the crystal's structure and ground state.", "The magnetic order is undecided, since the lowest states are too close to rank with confidence. DFT often gives a metal weak moments that the real one lacks, so this one's may not be real.", "Spin–orbit coupling takes the ground state's largest spin moment from 0.25 to 0.15 μB."]}, "run_times": {"this_property": ["r²SCAN relaxation in a fixed cell, 7 runs (20 atoms, 192 k-points, spin-polarised): from 1.9 min (3 steps) to 2.6 min (4 steps) on 16 vCPUs (AMD EPYC), summing to 16 min."]}}